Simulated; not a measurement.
{"material": "amorphous SiO₂/largely crystalline HfO₂ with an oxide layer of 75% Al and 25% Ca", "family": "dipole layers between amorphous silica and largely crystalline hafnia", "design": {"dopant": "Ca", "codopant": "Al", "share": 75}, "added_cations_1e14_per_cm2": {"Al": 5.44, "Ca": 1.81}, "method": "Learned potentials made this structure. NEP89 quenched the two films, and PET-MAD relaxed them, and then, with every mass set to 25 u, melted the middle of the stack at 5000 K, held it at 3200 K for 4.5 ps, cooled it to 1400 K in 9 ps and then to 100 K, and relaxed it. r²SCAN at 500 eV (PAW, Γ point, dipole correction) then relaxed it for up to 12 steps, towards 0.12 eV/Å. Atoms tagged 0 stayed where the potentials put them, and those tagged 2 moved as one body. The undoped stacks' and crystalline oxides' values were calculated beforehand in the DFT code, with the same PAW files. A threshold shift is the vacuum step of a blank, which is the same stack with a layer of HfO₂, less this stack's.", "check_against_measurements": "This method missed its check: for six elements, differences between mean shifts were 0.32 V off, where 0.25 was allowed and predicting no change gives 0.44. That supports a large change's direction, and not its size. The other quantities are unchecked. Measured with Al alone, in other stacks: +40 mV for each 10¹⁴/cm² (Suarez-Segovia et al., IEEE Electron Device Letters), and +0.12 V for 0.56 nm of its oxide (Zheng et al., IEEE Transactions on Electron Devices, 2022). No measured shift was compared for Ca.", "limits": "There is no silicon channel, gate metal or fixed charge, and the layer was put at the interface by hand. The potentials have no explicit long-range electrostatics. PET-MAD's energies favour large dipoles more than r²SCAN's do, so it probably exaggerates differences between layers. The slab's free faces can set its gap. The melt's height is fixed by an assumed volume for each oxide, which the added thickness mostly repeats.", "note": "This is one small glass. Its step scatters from glass to glass by 0.6 to 1.2 V, depending on the layer, so only the mean of many is a prediction. A state's shares are as the DFT code divides it among the atoms, and another division would give other shares.", "zero_of_the_shifts": "The blank only adds HfO₂ to HfO₂, which should shift nothing, yet its vacuum step lies 0.26 ± 0.05 V from that of the stack with no layer, for an unknown cause. So the zero of these shifts is unsure by about that much, and those from the blank were mostly more negative than the measured ones. This layer's mean shift is negative from the blank and positive from the stack with no layer, so the calculation doesn't show which way it moves a threshold.", "threshold_shift_of_all_cells_V": {"mean": -0.211, "standard_error": 0.076, "cells": 126, "mean_from_the_stack_with_no_layer": 0.06}, "r2SCAN": {"vacuum_step_hafnia_less_silica_eV": -0.667, "slab_gap_eV": 4.244, "highest_filled_state_shares": {"O": 0.94, "Si": 0.0, "Hf": 0.06, "Al": 0.0, "Ca": 0.0}, "lowest_empty_state_shares": {"O": 0.4, "Si": 0.0, "Hf": 0.6, "Al": 0.0, "Ca": 0.0}, "threshold_shift_V": -1.174, "largest_force_left_eV_per_angstrom": 0.265, "dopants": {"Al": {"effective_coordination_number": 4.41, "oxygen_bond_angstrom": 1.834, "share_of_its_oxygens_on_Si": 0.46, "share_of_its_oxygens_on_Hf": 0.58}, "Ca": {"effective_coordination_number": 3.79, "oxygen_bond_angstrom": 2.366, "share_of_its_oxygens_on_Si": 0.8, "share_of_its_oxygens_on_Hf": 0.2}}, "Si_O_Si_bridges": 40, "oxygens_on_one_Si": 16, "O_O_bonds": 0}, "structure_from_the_learned_potentials": {"cell_angstrom": [10.5, 10.5, 29.0], "elements": "O Si O Si O O Si Si O Si O Si O O O O Si O O O O Si Si O O O Si O O O O O Si O O O O Si O O O O Si O O Si Si Si O O O Si O O Si O O O O O O Si Si O O O O O Si Si Si Si O Hf O O Hf O O O Hf Hf O O O Hf O Hf O Hf O O Hf O O O O Hf O O O O O Hf Hf O O Hf Hf O O Hf Hf O Hf O O Hf O O O O O O O O Hf O Hf O Hf O O O O O O Hf O O O Hf Hf Hf O O Al O Al Al O O Ca Ca O O O Al Al O O Al O", "tags": "0011100001111100010101111001100101010111011010111111001101100000000000111122222221121211112122221211111121212222222221211112222111221212111121111111111111111111111", "positions_angstrom": [[10.264, 2.8, 5.658], [2.263, 7.018, 7.202], [0.751, 1.739, 16.019], [8.221, 1.71, 11.351], [4.173, 8.391, 10.782], [3.798, 2.827, 8.447], [10.419, 5.594, 7.698], [8.931, 3.667, 6.167], [3.517, 6.931, 6.199], [4.303, 7.132, 14.814], [4.645, 1.046, 10.477], [4.599, 2.568, 9.787], [8.793, 6.598, 10.939], [5.272, 9.818, 12.792], [2.628, 7.058, 8.783], [5.298, 7.05, 8.023], [6.586, 6.3, 8.616], [10.184, 9.391, 13.755], [7.691, 7.498, 8.68], [6.463, 7.554, 11.935], [1.378, 5.684, 7.019], [10.49, 0.168, 12.802], [5.047, 8.366, 12.225], [9.087, 2.484, 10.168], [0.804, 10.349, 11.412], [4.754, 1.205, 6.506], [3.985, 2.627, 6.843], [7.35, 0.522, 10.592], [0.844, 1.37, 13.459], [5.816, 10.239, 8.477], [1.142, 0.468, 6.288], [3.364, 8.169, 15.598], [9.658, 3.0, 8.728], [4.149, 7.396, 13.209], [2.437, 2.69, 6.295], [1.416, 6.184, 14.359], [10.167, 6.987, 8.474], [7.229, 6.189, 11.53], [6.154, 2.4, 9.265], [3.974, 3.457, 10.918], [7.506, 3.908, 5.381], [1.507, 8.005, 10.761], [6.084, 0.781, 9.67], [3.308, 9.922, 7.598], [9.111, 0.846, 12.354], [5.055, 7.336, 6.436], [0.666, 9.345, 10.174], [9.046, 7.488, 9.552], [6.499, 5.681, 10.128], [7.292, 2.599, 12.348], [9.603, 8.898, 10.078], [3.328, 4.643, 11.799], [1.452, 8.335, 6.694], [1.031, 9.946, 8.695], [3.001, 7.398, 10.302], [1.806, 4.587, 12.353], [5.306, 8.948, 6.212], [3.372, 5.967, 10.893], [7.435, 5.164, 12.74], [5.923, 6.235, 5.57], [10.247, 4.506, 8.88], [1.723, 9.815, 7.273], [6.281, 4.722, 6.142], [6.855, 5.044, 7.631], [4.933, 3.802, 6.214], [8.547, 2.899, 7.55], [9.44, 5.187, 6.477], [0.447, 2.175, 8.143], [0.943, 2.064, 6.574], [4.836, 10.209, 7.171], [5.733, 2.054, 16.247], [0.707, 2.512, 14.604], [0.476, 5.322, 16.545], [1.901, 6.931, 16.226], [0.643, 6.466, 23.556], [0.637, 8.907, 23.618], [9.392, 2.52, 23.195], [2.388, 6.515, 21.597], [4.138, 6.464, 23.554], [2.389, 1.267, 21.613], [2.388, 7.761, 23.186], [4.178, 4.42, 18.168], [8.13, 8.664, 16.158], [9.389, 9.24, 21.804], [0.566, 5.487, 19.803], [5.891, 2.519, 23.195], [2.593, 8.524, 18.154], [5.929, 1.547, 19.544], [2.564, 5.855, 17.96], [2.292, 7.008, 19.571], [5.886, 6.519, 21.597], [3.638, 5.708, 15.422], [0.642, 5.102, 22.079], [2.389, 3.985, 21.798], [7.64, 8.908, 23.619], [0.64, 3.664, 23.614], [7.151, 3.001, 19.537], [9.389, 7.763, 23.188], [7.625, 5.501, 19.932], [4.131, 7.885, 19.996], [0.535, 8.445, 16.334], [6.518, 2.404, 14.838], [4.208, 2.719, 19.35], [9.289, 6.819, 19.507], [4.139, 10.354, 22.095], [0.434, 7.962, 19.241], [9.392, 6.515, 21.6], [0.799, 9.744, 18.099], [7.641, 10.355, 22.098], [5.891, 3.99, 21.8], [7.641, 1.222, 23.572], [2.39, 2.517, 23.196], [0.639, 10.354, 22.096], [9.393, 3.985, 21.796], [7.643, 5.102, 22.077], [0.643, 1.22, 23.572], [4.138, 8.906, 23.616], [0.682, 4.123, 18.244], [4.141, 1.22, 23.571], [7.287, 0.092, 19.835], [4.218, 5.373, 19.912], [5.926, 5.816, 17.846], [0.976, 2.807, 19.66], [5.891, 9.244, 21.808], [7.643, 3.664, 23.61], [5.89, 1.271, 21.613], [5.889, 7.762, 23.186], [5.866, 7.128, 15.126], [7.552, 9.737, 18.031], [1.052, 0.006, 19.927], [4.139, 5.101, 22.079], [2.388, 9.24, 21.805], [7.754, 8.083, 19.382], [9.39, 1.266, 21.614], [2.186, 3.221, 14.766], [7.638, 6.467, 23.55], [2.334, 0.647, 17.701], [2.414, 1.563, 19.539], [9.422, 10.231, 17.888], [6.356, 0.942, 17.357], [4.139, 3.663, 23.612], [7.581, 4.291, 18.162], [7.5, 6.728, 16.029], [5.934, 7.002, 19.506], [7.922, 4.718, 15.422], [9.352, 3.563, 17.833], [9.682, 8.523, 15.214], [9.248, 6.789, 14.792], [7.428, 3.72, 13.853], [2.642, 4.814, 14.158], [5.662, 8.676, 18.124], [5.778, 3.417, 17.178], [5.138, 1.419, 13.083], [0.388, 6.393, 12.43], [4.146, 4.529, 13.173], [10.025, 3.623, 14.319], [2.535, 3.332, 17.513], [2.518, 1.933, 16.397], [4.112, 9.191, 18.776], [4.183, 0.122, 19.828], [4.216, 1.657, 15.826], [9.756, 5.088, 15.32], [8.624, 6.172, 17.678]]}, "structure_after_r2SCAN": {"cell_angstrom": [10.5, 10.5, 29.0], "elements": "O Si O Si O O Si Si O Si O Si O O O O Si O O O O Si Si O O O Si O O O O O Si O O O O Si O O O O Si O O Si Si Si O O O Si O O Si O O O O O O Si Si O O O O O Si Si Si Si O Hf O O Hf O O O Hf Hf O O O Hf O Hf O Hf O O Hf O O O O Hf O O O O O Hf Hf O O Hf Hf O O Hf Hf O Hf O O Hf O O O O O O O O Hf O Hf O Hf O O O O O O Hf O O O Hf Hf Hf O O Al O Al Al O O Ca Ca O O O Al Al O O Al O", "tags": "0011100001111100010101111001100101010111011010111111001101100000000000111122222221121211112122221211111121212222222221211112222111221212111121111111111111111111111", "positions_angstrom": [[10.264, 2.8, 5.658], [2.263, 7.018, 7.202], [0.842, 1.913, 15.86], [8.226, 1.754, 11.307], [4.242, 8.502, 10.613], [3.798, 2.827, 8.447], [10.419, 5.594, 7.698], [8.931, 3.667, 6.167], [3.517, 6.931, 6.199], [4.453, 7.327, 14.582], [4.629, 1.081, 10.459], [4.583, 2.606, 9.797], [8.834, 6.63, 10.895], [5.39, 9.951, 12.608], [2.628, 7.058, 8.783], [5.298, 7.05, 8.023], [6.586, 6.3, 8.616], [10.348, 9.536, 13.597], [7.691, 7.498, 8.68], [6.544, 7.677, 11.766], [1.378, 5.684, 7.019], [10.54, 0.342, 12.68], [5.135, 8.504, 12.038], [9.134, 2.478, 10.154], [0.848, 10.522, 11.301], [4.754, 1.205, 6.506], [3.985, 2.627, 6.843], [7.345, 0.572, 10.558], [0.774, 1.656, 13.286], [5.816, 10.239, 8.477], [1.142, 0.468, 6.288], [3.646, 8.445, 15.402], [9.658, 3.0, 8.728], [4.206, 7.55, 12.994], [2.437, 2.69, 6.295], [1.785, 6.7, 14.085], [10.167, 6.987, 8.474], [7.275, 6.269, 11.471], [6.138, 2.439, 9.263], [3.936, 3.485, 10.925], [7.506, 3.908, 5.381], [1.576, 8.098, 10.769], [6.067, 0.813, 9.654], [3.308, 9.922, 7.598], [9.076, 0.858, 12.314], [5.055, 7.336, 6.436], [0.701, 9.389, 10.179], [9.064, 7.53, 9.531], [6.526, 5.671, 10.121], [7.381, 2.744, 12.256], [9.639, 8.925, 10.084], [3.332, 4.757, 11.734], [1.452, 8.335, 6.694], [1.031, 9.946, 8.695], [3.049, 7.469, 10.273], [1.803, 4.801, 12.276], [5.306, 8.948, 6.212], [3.524, 6.042, 10.802], [7.542, 5.314, 12.718], [5.923, 6.235, 5.57], [10.247, 4.506, 8.88], [1.723, 9.815, 7.273], [6.281, 4.722, 6.142], [6.855, 5.044, 7.631], [4.933, 3.802, 6.214], [8.547, 2.899, 7.55], [9.44, 5.187, 6.477], [0.447, 2.175, 8.143], [0.943, 2.064, 6.574], [4.836, 10.209, 7.171], [5.84, 2.432, 16.018], [0.636, 2.742, 14.48], [0.832, 5.641, 16.145], [2.055, 7.373, 15.966], [0.85, 6.981, 23.204], [0.844, 9.423, 23.265], [9.599, 3.035, 22.842], [2.595, 7.03, 21.245], [4.345, 6.98, 23.202], [2.596, 1.783, 21.261], [2.595, 8.276, 22.834], [4.35, 4.914, 17.788], [8.236, 8.987, 15.903], [9.596, 9.755, 21.452], [0.731, 6.003, 19.498], [6.098, 3.035, 22.843], [2.73, 9.025, 17.82], [6.115, 2.045, 19.216], [2.668, 6.297, 17.763], [2.393, 7.595, 19.268], [6.093, 7.034, 21.244], [3.833, 5.932, 15.346], [0.848, 5.618, 21.727], [2.596, 4.501, 21.446], [7.847, 9.423, 23.267], [0.847, 4.18, 23.261], [7.5, 3.366, 19.138], [9.596, 8.279, 22.835], [7.823, 5.946, 19.571], [4.28, 8.381, 19.646], [0.652, 8.804, 16.127], [6.745, 2.638, 14.692], [4.402, 3.244, 19.068], [9.466, 7.31, 19.171], [4.346, 10.87, 21.743], [0.564, 8.511, 18.94], [9.599, 7.031, 21.248], [0.949, 10.295, 17.734], [7.848, 10.871, 21.745], [6.098, 4.506, 21.448], [7.848, 1.738, 23.22], [2.597, 3.033, 22.843], [0.846, 10.87, 21.744], [9.6, 4.501, 21.444], [7.85, 5.617, 21.724], [0.85, 1.736, 23.22], [4.345, 9.421, 23.263], [0.949, 4.649, 17.968], [4.348, 1.735, 23.218], [7.445, 0.547, 19.509], [4.581, 5.854, 19.515], [6.227, 6.285, 17.445], [1.121, 3.275, 19.312], [6.098, 9.759, 21.456], [7.85, 4.18, 23.258], [6.097, 1.787, 21.261], [6.096, 8.277, 22.834], [6.037, 7.376, 14.715], [7.697, 10.173, 17.732], [1.239, 0.52, 19.561], [4.346, 5.617, 21.726], [2.596, 9.756, 21.452], [7.912, 8.519, 19.007], [9.597, 1.782, 21.262], [2.091, 3.528, 14.631], [7.845, 6.983, 23.198], [2.616, 1.093, 17.398], [2.625, 2.072, 19.198], [9.548, 10.691, 17.53], [6.409, 1.32, 17.113], [4.346, 4.178, 23.259], [7.778, 4.719, 17.816], [7.547, 7.078, 15.81], [6.067, 7.464, 19.169], [7.888, 5.008, 15.421], [9.621, 4.111, 17.232], [9.786, 8.723, 15.034], [9.39, 6.969, 14.666], [7.702, 3.889, 13.78], [2.704, 5.114, 14.072], [5.8, 9.1, 17.772], [5.902, 3.803, 16.928], [5.293, 1.556, 13.01], [0.249, 6.479, 12.563], [4.156, 4.69, 13.106], [9.866, 3.82, 14.31], [2.718, 3.745, 17.236], [2.635, 2.356, 16.082], [4.27, 9.688, 18.417], [4.379, 0.609, 19.491], [4.342, 2.098, 15.487], [9.706, 5.22, 15.603], [8.973, 6.531, 17.345]]}, "run_times": ["melt and quench of 2 cells with the learned potential PET-MAD, 64 runs (163 atoms): 1,989 to 5,285 s each on 4 vCPUs (AMD EPYC, Intel Xeon).", "r²SCAN relaxation, 127 runs (163 atoms): 100 to 832 s each on 16 vCPUs (AMD EPYC, Intel Xeon).", "HSE06 single point, 4 runs (163 atoms): 403 to 799 s each on 16 vCPUs (AMD EPYC, Intel Xeon)."]}